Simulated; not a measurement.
{"formula": "ScSbTe3", "space_group": "Pnma", "property": "surface energy and band edges", "of": {"face": "(1 0 2)", "termination": "Te, with Sc at 0.72 Å beneath it as cut"}, "method": {"name": "r²SCAN+rVV10 on a slab, with HSE06 for the band edges that are marked so", "program": "dft", "known_error": "In our tests on ten faces, ionisation energies were on average 0.4 eV off in HSE06 and 0.8 in r²SCAN, and up to 1.1 and 1.7 too low (MgO), and seven faces' affinities 0.3 and 0.4 eV off on average, and up to 0.9 and 1.2; the surface energy is untested."}, "notes": ["The band edges are the crystal's own, and leave out the face's states in the gap.", "Layers, chains or molecules can stay where the learned potential left them, with forces under the limit, so the outer atoms' moves are unsure.", "The slab is bare and stoichiometric. A learned potential (PET-OMat) chose its cut and starting positions, from which r²SCAN+rVV10 relaxed it, with its middle held. A reconstruction may have been missed.", "The remaining notes are on the crystal's structure and ground state.", "Without spin–orbit coupling, a narrow gap in r²SCAN+rVV10 of a compound of Sb, Te, Hg or Tl can be too wide as well as too narrow.", "With spin–orbit coupling a gap in r²SCAN+rVV10 is usually too narrow, so it needn't be nearer the real one than the gap without."], "caution": "The crystal's structure or ground state is in some doubt; see the notes after the results.", "structure": {"cell": {"a": 10.54, "b": 4.187, "c": 14.708}, "sites": [["Sc", "4c", 0.1518, 0.25, 0.0357], ["Sb", "4c", 0.047, 0.25, 0.6447], ["Te", "4c", 0.1666, 0.25, 0.4688], ["Te", "4c", 0.2885, 0.25, 0.2102], ["Te", "4c", 0.4944, 0.25, 0.6212]], "relaxed_in": "r²SCAN+rVV10", "starting_structure": "a calculated one from the Alexandria database", "slab": {"atoms": 60, "thickness_A": 18.1, "surface_cell": {"a": 4.19, "b": 25.7, "gamma": 90.0}}}, "values": {"surface_energy_J_per_m2": 0.34, "ionisation_energy_eV": 5.07, "electron_affinity_eV": 4.22, "ionisation_energy_hse06_eV": 5.21, "electron_affinity_hse06_eV": 4.06, "gap_at_face_eV": 0.66, "empty_surface_states_below_conduction_bottom_eV": 0.19, "tensile_surface_stress_averaged_over_directions_N_per_m": 0.2, "outer_atoms_move_out_from_slab_middle_A": {"Te": -0.03}}, "ground_state": {"method": "r²SCAN+rVV10", "program": "dft", "energy_above_hull_meV_per_atom": 21, "magnetic_order": "none"}, "notes_on_the_results": {"notes": ["The cut breaks 1.9 Sc–Te (2.84 Å) bonds per nm², besides 5.6 Sb–Te (3.49 to 3.50 Å) contacts, for the two new faces together.", "The values leave out spin–orbit coupling, which takes the crystal's gap from 0.86 to 0.70 eV, and can move both band edges.", "Another cut of this face gives 0.3 J/m², as the mean of its two sides.", "The remaining notes are on the crystal's structure and ground state.", "The ground state's band edges weren't searched for again with spin–orbit coupling, so its gap with that may be too wide."]}, "run_times": {"this_property": ["The learned potential PET-OMat, first guess at the structure, which DFT may not use (20 atoms): 9 s on 4 vCPUs (AMD EPYC).", "The learned potential PET-OMat, screening and relaxations of candidate slabs, 3 runs (at most 128 atoms): from 64 s (1 face) to 4.5 min (14 faces) on 16 vCPUs, summing to 7.0 min.", "r²SCAN+rVV10 relaxation in a fixed cell (20 atoms, 18 k-points, cell with vacuum, 5 steps): 27 s on 16 vCPUs (AMD EPYC).", "r²SCAN+rVV10 single point, 2 runs (20 atoms): 24 s (63 k-points) and 72 s (21 k-points, cell with vacuum) on 4 vCPUs (Intel Xeon 6975P-C).", "r²SCAN+rVV10 single point (20 atoms, 429 k-points): 39 s on 16 vCPUs (AMD EPYC).", "r²SCAN+rVV10 relaxation in a fixed cell, 8 runs (cell with vacuum): from 50 s (40 atoms, 18 k-points, 6 steps) to 3.8 min (60 atoms, 18 k-points, 7 steps) on 16 vCPUs (AMD EPYC), summing to 14 min.", "r²SCAN+rVV10 single point, 13 runs: from 14 s (20 atoms, 56 k-points) to 2.5 min (60 atoms, 39 k-points, cell with vacuum) on 16 vCPUs (AMD EPYC), summing to 12 min.", "r²SCAN+rVV10 single point (20 atoms, 8 k-points, cell with vacuum): 27 s on 4 vCPUs (AMD EPYC).", "r²SCAN+rVV10 single point with band energies, 4 runs (cell with vacuum): from 72 s (40 atoms, 21 k-points, bands at 21 k-points) to 4.6 min (60 atoms, 39 k-points, bands at 15 k-points) on 16 vCPUs (AMD EPYC), summing to 10 min.", "r²SCAN+rVV10 single point with band energies, 2 runs (20 atoms, 32 k-points, bands at 1 k-point): 22 to 23 s each on 4 vCPUs (AMD EPYC).", "HSE06 single point with band energies (20 atoms, 24 k-points, bands at 5 k-points): 43 s on 32 vCPUs (Intel Xeon).", "HSE06 single point, 4 runs (cell with vacuum): from 63 s (20 atoms, 8 k-points) to 3.9 min (40 atoms, 5 k-points) on 16 vCPUs (AMD EPYC), summing to 9.5 min.", "Together these used 15 vCPU-hours.", "These runs were for 4 cuts of its faces together."]}}